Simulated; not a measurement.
{"series": "the reactions of one bond (at Si131–N141, one of the stack's own Si–N bonds) in a stack of nitrided SiO₂ on Si(001), by the reagent", "what_changes": "the reagent", "about": "These values are gathered from the members' own records, and the series may have further members that aren't given here. A pair of members is compared in the methods that have both. The methods disagree on it if two put it in opposite orders, each by more than any stated margin, and it's otherwise too close to tell if one is within that margin. Signs are counted likewise. A percentage is null where the mean size is within the margin. Agreement between methods doesn't show that they're right.", "quantities": [{"quantity": "the barrier from the start, in eV", "methods_and_checks": ["Plane-wave PAW DFT, with waves that fade out about a cutoff of 510 eV and end at 561, the one k-point (¼, ¼, ¼) and 0.01 eV of Gaussian smearing. A learned potential proposed each route, and r²SCAN and HSE06 each relaxed its ends and its elastic band, unless a member's note says otherwise. The other hybrids are single points on HSE06's path, and the other functionals on r²SCAN's. Each member has its own lowest route, so the partner atoms can differ, as well as what the series changes. A route has a start and an end. Each is this route's own local minimum, with the reactants or the products side by side, and their lowest form can lie well under it. Against 10 measured activation energies of H₂'s reaction with dangling bonds and of the H's loss, with zero-point terms, HSE06 was 0.35 eV off on average (16% of their size). That missed our marks, but beat predicting no change between like cases. The others' mean misses were: HISS 0.36 eV (17%), r²SCAN 0.39 eV (18%). At the Si and Ge of a channel, its barriers counted from H₂ in the gas were on average 0.33 eV too low (21%), and its energies to free an H atom 0.48 eV too high (18%). Some of the measured barriers count from H₂ dissolved in the oxide, which could move that first error by 0.1 eV (6%) either way. Those are all in Si, SiGe, SiC or SiO₂, and no other material's, passivant's or step's energy was checked."], "members": [{"member": "HCl", "note": "The step is Si–N + HCl → Si–Cl + H–N. In HSE06 and r²SCAN an atom over 5 Å away moves by over 0.4 Å between the ends, so the energies may include a change in the stack itself.", "HSE06": 2.82, "HISS": 3.02, "r²SCAN": 2.83, "r²SCAN+rVV10": 2.81, "RPBE": 2.76}, {"member": "HF", "note": "The step is Si–N + HF → Si–F + H–N. In HSE06 and r²SCAN an atom over 5 Å away moves by over 0.4 Å between the ends, so the energies may include a change in the stack itself. In HSE06 the path passes a well of at least 0.32 eV, so it is more than one step, and only one of its tops was climbed.", "HSE06": 0.68, "HISS": 0.7, "r²SCAN": 0.63, "r²SCAN+rVV10": 0.63, "RPBE": 0.56}, {"member": "H₂", "note": "The step is Si–N + H₂ → Si–H + H–N. In HSE06 and r²SCAN an atom over 5 Å away moves by over 0.4 Å between the ends, so the energies may include a change in the stack itself. In r²SCAN another route's start, with the reactants placed otherwise, lies 0.31 eV under this one's, so the barrier from there is that much higher.", "HSE06": 1.98, "HISS": 2.15, "r²SCAN": 1.92, "r²SCAN+rVV10": 1.92, "RPBE": 1.86}, {"member": "H₂O", "note": "The step is Si–N + H₂O → Si–OH + H–N.", "HSE06": 1.24, "HISS": 1.35, "r²SCAN": 1.17, "r²SCAN+rVV10": 1.16, "RPBE": 1.16}, {"member": "NH₃", "note": "The step is Si–N + NH₃ → Si–NH₂ + H–N. In r²SCAN the step between the relaxed ends differs from its name, as N263–H266 is bonded at both ends. The two paths differ in whether N263–H266 changes, so some of the functionals' spread may come from that.", "HSE06": 0.78, "HISS": 0.82, "r²SCAN": 0.73, "r²SCAN+rVV10": 0.73, "RPBE": 0.75}], "agreement": {"margin": 0.05, "all methods": {"on_each_member's_sign": {"agree": 5, "disagree": 0}, "on_each_pair's_order": {"agree": 10, "disagree": 0}}, "HISS against HSE06": {"on_each_member's_sign": {"agree": 5, "disagree": 0}, "on_each_pair's_order": {"agree": 10, "disagree": 0}, "mean_difference": 0.108, "mean_absolute_difference_as_percent_of_the_mean_size": 7.2, "mean_absolute_difference_in_changes_between_members_as_percent_of_their_mean_size": 8.9}, "r²SCAN against HSE06": {"on_each_member's_sign": {"agree": 5, "disagree": 0}, "on_each_pair's_order": {"agree": 10, "disagree": 0}, "mean_difference": -0.044, "mean_absolute_difference_as_percent_of_the_mean_size": 3.2, "mean_absolute_difference_in_changes_between_members_as_percent_of_their_mean_size": 3.1}, "r²SCAN+rVV10 against HSE06": {"on_each_member's_sign": {"agree": 5, "disagree": 0}, "on_each_pair's_order": {"agree": 10, "disagree": 0}, "mean_difference": -0.05, "mean_absolute_difference_as_percent_of_the_mean_size": 3.3, "mean_absolute_difference_in_changes_between_members_as_percent_of_their_mean_size": 2.7}, "RPBE against HSE06": {"on_each_member's_sign": {"agree": 5, "disagree": 0}, "on_each_pair's_order": {"agree": 10, "disagree": 0}, "mean_difference": -0.082, "mean_absolute_difference_as_percent_of_the_mean_size": 5.5, "mean_absolute_difference_in_changes_between_members_as_percent_of_their_mean_size": 4.4}}}, {"quantity": "the reverse barrier, in eV", "methods_and_checks": ["Plane-wave PAW DFT, with waves that fade out about a cutoff of 510 eV and end at 561, the one k-point (¼, ¼, ¼) and 0.01 eV of Gaussian smearing. A learned potential proposed each route, and r²SCAN and HSE06 each relaxed its ends and its elastic band, unless a member's note says otherwise. The other hybrids are single points on HSE06's path, and the other functionals on r²SCAN's. Each member has its own lowest route, so the partner atoms can differ, as well as what the series changes. A route has a start and an end. Each is this route's own local minimum, with the reactants or the products side by side, and their lowest form can lie well under it. Against 10 measured activation energies of H₂'s reaction with dangling bonds and of the H's loss, with zero-point terms, HSE06 was 0.35 eV off on average (16% of their size). That missed our marks, but beat predicting no change between like cases. The others' mean misses were: HISS 0.36 eV (17%), r²SCAN 0.39 eV (18%). At the Si and Ge of a channel, its barriers counted from H₂ in the gas were on average 0.33 eV too low (21%), and its energies to free an H atom 0.48 eV too high (18%). Some of the measured barriers count from H₂ dissolved in the oxide, which could move that first error by 0.1 eV (6%) either way. Those are all in Si, SiGe, SiC or SiO₂, and no other material's, passivant's or step's energy was checked."], "members": [{"member": "HCl", "note": "The step is Si–N + HCl → Si–Cl + H–N. In HSE06 and r²SCAN an atom over 5 Å away moves by over 0.4 Å between the ends, so the energies may include a change in the stack itself.", "HSE06": 2.36, "HISS": 2.62, "r²SCAN": 2.3, "r²SCAN+rVV10": 2.28, "RPBE": 2.08}, {"member": "HF", "note": "The step is Si–N + HF → Si–F + H–N. In HSE06 and r²SCAN an atom over 5 Å away moves by over 0.4 Å between the ends, so the energies may include a change in the stack itself. In HSE06 the path passes a well of at least 0.32 eV, so it is more than one step, and only one of its tops was climbed.", "HSE06": 1.34, "HISS": 1.49, "r²SCAN": 1.31, "r²SCAN+rVV10": 1.3, "RPBE": 1.11}, {"member": "H₂", "note": "The step is Si–N + H₂ → Si–H + H–N. In HSE06 and r²SCAN an atom over 5 Å away moves by over 0.4 Å between the ends, so the energies may include a change in the stack itself. In r²SCAN another route's start, with the reactants placed otherwise, lies 0.31 eV under this one's, so the barrier from there is that much higher.", "HSE06": 1.91, "HISS": 2.15, "r²SCAN": 1.79, "r²SCAN+rVV10": 1.76, "RPBE": 1.73}, {"member": "H₂O", "note": "The step is Si–N + H₂O → Si–OH + H–N.", "HSE06": 1.01, "HISS": 1.16, "r²SCAN": 0.96, "r²SCAN+rVV10": 0.95, "RPBE": 0.87}, {"member": "NH₃", "note": "The step is Si–N + NH₃ → Si–NH₂ + H–N. In r²SCAN the step between the relaxed ends differs from its name, as N263–H266 is bonded at both ends. The two paths differ in whether N263–H266 changes, so some of the functionals' spread may come from that.", "HSE06": 0.33, "HISS": 0.35, "r²SCAN": 0.26, "r²SCAN+rVV10": 0.24, "RPBE": 0.3}], "agreement": {"margin": 0.05, "all methods": {"on_each_member's_sign": {"agree": 5, "disagree": 0}, "on_each_pair's_order": {"agree": 10, "disagree": 0}}, "HISS against HSE06": {"on_each_member's_sign": {"agree": 5, "disagree": 0}, "on_each_pair's_order": {"agree": 10, "disagree": 0}, "mean_difference": 0.164, "mean_absolute_difference_as_percent_of_the_mean_size": 11.8, "mean_absolute_difference_in_changes_between_members_as_percent_of_their_mean_size": 11.5}, "r²SCAN against HSE06": {"on_each_member's_sign": {"agree": 5, "disagree": 0}, "on_each_pair's_order": {"agree": 10, "disagree": 0}, "mean_difference": -0.066, "mean_absolute_difference_as_percent_of_the_mean_size": 4.7, "mean_absolute_difference_in_changes_between_members_as_percent_of_their_mean_size": 4.0}, "r²SCAN+rVV10 against HSE06": {"on_each_member's_sign": {"agree": 5, "disagree": 0}, "on_each_pair's_order": {"agree": 10, "disagree": 0}, "mean_difference": -0.084, "mean_absolute_difference_as_percent_of_the_mean_size": 6.0, "mean_absolute_difference_in_changes_between_members_as_percent_of_their_mean_size": 5.0}, "RPBE against HSE06": {"on_each_member's_sign": {"agree": 5, "disagree": 0}, "on_each_pair's_order": {"agree": 10, "disagree": 0}, "mean_difference": -0.172, "mean_absolute_difference_as_percent_of_the_mean_size": 12.4, "mean_absolute_difference_in_changes_between_members_as_percent_of_their_mean_size": 11.9}}}, {"quantity": "the reaction energy, in eV", "methods_and_checks": ["Plane-wave PAW DFT, with waves that fade out about a cutoff of 510 eV and end at 561, the one k-point (¼, ¼, ¼) and 0.01 eV of Gaussian smearing. A learned potential proposed each route, and r²SCAN and HSE06 each relaxed its ends and its elastic band, unless a member's note says otherwise. The other hybrids are single points on HSE06's path, and the other functionals on r²SCAN's. Each member has its own lowest route, so the partner atoms can differ, as well as what the series changes. A route has a start and an end. Each is this route's own local minimum, with the reactants or the products side by side, and their lowest form can lie well under it. Against 10 measured activation energies of H₂'s reaction with dangling bonds and of the H's loss, with zero-point terms, HSE06 was 0.35 eV off on average (16% of their size). That missed our marks, but beat predicting no change between like cases. The others' mean misses were: HISS 0.36 eV (17%), r²SCAN 0.39 eV (18%). At the Si and Ge of a channel, its barriers counted from H₂ in the gas were on average 0.33 eV too low (21%), and its energies to free an H atom 0.48 eV too high (18%). Some of the measured barriers count from H₂ dissolved in the oxide, which could move that first error by 0.1 eV (6%) either way. Those are all in Si, SiGe, SiC or SiO₂, and no other material's, passivant's or step's energy was checked."], "members": [{"member": "HCl", "note": "The step is Si–N + HCl → Si–Cl + H–N. In HSE06 and r²SCAN an atom over 5 Å away moves by over 0.4 Å between the ends, so the energies may include a change in the stack itself.", "HSE06": 0.47, "HISS": 0.4, "r²SCAN": 0.52, "r²SCAN+rVV10": 0.52, "RPBE": 0.68}, {"member": "HF", "note": "The step is Si–N + HF → Si–F + H–N. In HSE06 and r²SCAN an atom over 5 Å away moves by over 0.4 Å between the ends, so the energies may include a change in the stack itself. In HSE06 the path passes a well of at least 0.32 eV, so it is more than one step, and only one of its tops was climbed.", "HSE06": -0.66, "HISS": -0.79, "r²SCAN": -0.68, "r²SCAN+rVV10": -0.67, "RPBE": -0.55}, {"member": "H₂", "note": "The step is Si–N + H₂ → Si–H + H–N. In HSE06 and r²SCAN an atom over 5 Å away moves by over 0.4 Å between the ends, so the energies may include a change in the stack itself. In r²SCAN another route's start, with the reactants placed otherwise, lies 0.31 eV under this one's, so the barrier from there is that much higher.", "HSE06": 0.06, "HISS": 0.0, "r²SCAN": 0.13, "r²SCAN+rVV10": 0.16, "RPBE": 0.13}, {"member": "H₂O", "note": "The step is Si–N + H₂O → Si–OH + H–N.", "HSE06": 0.23, "HISS": 0.19, "r²SCAN": 0.21, "r²SCAN+rVV10": 0.21, "RPBE": 0.29}, {"member": "NH₃", "note": "The step is Si–N + NH₃ → Si–NH₂ + H–N. In r²SCAN the step between the relaxed ends differs from its name, as N263–H266 is bonded at both ends. The two paths differ in whether N263–H266 changes, so some of the functionals' spread may come from that.", "HSE06": 0.46, "HISS": 0.47, "r²SCAN": 0.48, "r²SCAN+rVV10": 0.49, "RPBE": 0.45}], "agreement": {"margin": 0.05, "all methods": {"on_each_member's_sign": {"agree": 4, "disagree": 0, "too_close_to_tell": 1}, "on_each_pair's_order": {"agree": 8, "disagree": 1, "too_close_to_tell": 1}}, "HISS against HSE06": {"on_each_member's_sign": {"agree": 4, "disagree": 0, "too_close_to_tell": 1}, "on_each_pair's_order": {"agree": 9, "disagree": 0, "too_close_to_tell": 1}, "mean_difference": -0.058, "mean_absolute_difference_as_percent_of_the_mean_size": 16.5, "mean_absolute_difference_in_changes_between_members_as_percent_of_their_mean_size": 11.7}, "r²SCAN against HSE06": {"on_each_member's_sign": {"agree": 5, "disagree": 0}, "on_each_pair's_order": {"agree": 9, "disagree": 0, "too_close_to_tell": 1}, "mean_difference": 0.02, "mean_absolute_difference_as_percent_of_the_mean_size": 9.6, "mean_absolute_difference_in_changes_between_members_as_percent_of_their_mean_size": 9.4}, "r²SCAN+rVV10 against HSE06": {"on_each_member's_sign": {"agree": 5, "disagree": 0}, "on_each_pair's_order": {"agree": 8, "disagree": 0, "too_close_to_tell": 2}, "mean_difference": 0.03, "mean_absolute_difference_as_percent_of_the_mean_size": 11.2, "mean_absolute_difference_in_changes_between_members_as_percent_of_their_mean_size": 11.3}, "RPBE against HSE06": {"on_each_member's_sign": {"agree": 5, "disagree": 0}, "on_each_pair's_order": {"agree": 9, "disagree": 0, "too_close_to_tell": 1}, "mean_difference": 0.088, "mean_absolute_difference_as_percent_of_the_mean_size": 24.5, "mean_absolute_difference_in_changes_between_members_as_percent_of_their_mean_size": 18.4}}}, {"quantity": "the top's height over the separated reactants, with the site neutral, any molecule in the gas and any carrier at the band edge of Si, in eV", "methods_and_checks": ["Plane-wave PAW DFT, with waves that fade out about a cutoff of 510 eV and end at 561, the one k-point (¼, ¼, ¼) and 0.01 eV of Gaussian smearing. A learned potential proposed each route, and r²SCAN and HSE06 each relaxed its ends and its elastic band, unless a member's note says otherwise. The other hybrids are single points on HSE06's path, and the other functionals on r²SCAN's. Each member has its own lowest route, so the partner atoms can differ, as well as what the series changes. A route has a start and an end. Each is this route's own local minimum, with the reactants or the products side by side, and their lowest form can lie well under it. Against 10 measured activation energies of H₂'s reaction with dangling bonds and of the H's loss, with zero-point terms, HSE06 was 0.35 eV off on average (16% of their size). That missed our marks, but beat predicting no change between like cases. The others' mean misses were: HISS 0.36 eV (17%), r²SCAN 0.39 eV (18%). At the Si and Ge of a channel, its barriers counted from H₂ in the gas were on average 0.33 eV too low (21%), and its energies to free an H atom 0.48 eV too high (18%). Some of the measured barriers count from H₂ dissolved in the oxide, which could move that first error by 0.1 eV (6%) either way. Those are all in Si, SiGe, SiC or SiO₂, and no other material's, passivant's or step's energy was checked."], "members": [{"member": "HCl", "note": "The step is Si–N + HCl → Si–Cl + H–N. In HSE06 and r²SCAN an atom over 5 Å away moves by over 0.4 Å between the ends, so the energies may include a change in the stack itself.", "HSE06": 3.84, "HISS": 3.91, "r²SCAN": 3.6, "r²SCAN+rVV10": 3.3, "RPBE": 4.45}, {"member": "HF", "note": "The step is Si–N + HF → Si–F + H–N. In HSE06 and r²SCAN an atom over 5 Å away moves by over 0.4 Å between the ends, so the energies may include a change in the stack itself. In HSE06 the path passes a well of at least 0.32 eV, so it is more than one step, and only one of its tops was climbed.", "HSE06": 1.09, "HISS": 1.09, "r²SCAN": 0.86, "r²SCAN+rVV10": 0.7, "RPBE": 1.38}, {"member": "H₂", "note": "The step is Si–N + H₂ → Si–H + H–N. In HSE06 and r²SCAN an atom over 5 Å away moves by over 0.4 Å between the ends, so the energies may include a change in the stack itself. In r²SCAN another route's start, with the reactants placed otherwise, lies 0.31 eV under this one's, so the barrier from there is that much higher.", "HSE06": 2.41, "HISS": 2.54, "r²SCAN": 2.33, "r²SCAN+rVV10": 2.22, "RPBE": 2.6}, {"member": "H₂O", "note": "The step is Si–N + H₂O → Si–OH + H–N.", "HSE06": 1.94, "HISS": 2.0, "r²SCAN": 1.71, "r²SCAN+rVV10": 1.49, "RPBE": 2.39}, {"member": "NH₃", "note": "The step is Si–N + NH₃ → Si–NH₂ + H–N. In r²SCAN the step between the relaxed ends differs from its name, as N263–H266 is bonded at both ends. The two paths differ in whether N263–H266 changes, so some of the functionals' spread may come from that.", "HSE06": 2.37, "HISS": 2.37, "r²SCAN": 2.13, "r²SCAN+rVV10": 1.87, "RPBE": 2.99}], "agreement": {"margin": 0.05, "all methods": {"on_each_member's_sign": {"agree": 5, "disagree": 0}, "on_each_pair's_order": {"agree": 9, "disagree": 1}}, "HISS against HSE06": {"on_each_member's_sign": {"agree": 5, "disagree": 0}, "on_each_pair's_order": {"agree": 9, "disagree": 0, "too_close_to_tell": 1}, "mean_difference": 0.052, "mean_absolute_difference_as_percent_of_the_mean_size": 2.2, "mean_absolute_difference_in_changes_between_members_as_percent_of_their_mean_size": 5.5}, "r²SCAN against HSE06": {"on_each_member's_sign": {"agree": 5, "disagree": 0}, "on_each_pair's_order": {"agree": 9, "disagree": 0, "too_close_to_tell": 1}, "mean_difference": -0.204, "mean_absolute_difference_as_percent_of_the_mean_size": 8.8, "mean_absolute_difference_in_changes_between_members_as_percent_of_their_mean_size": 5.5}, "r²SCAN+rVV10 against HSE06": {"on_each_member's_sign": {"agree": 5, "disagree": 0}, "on_each_pair's_order": {"agree": 9, "disagree": 0, "too_close_to_tell": 1}, "mean_difference": -0.414, "mean_absolute_difference_as_percent_of_the_mean_size": 17.8, "mean_absolute_difference_in_changes_between_members_as_percent_of_their_mean_size": 13.6}, "RPBE against HSE06": {"on_each_member's_sign": {"agree": 5, "disagree": 0}, "on_each_pair's_order": {"agree": 9, "disagree": 0, "too_close_to_tell": 1}, "mean_difference": 0.432, "mean_absolute_difference_as_percent_of_the_mean_size": 18.5, "mean_absolute_difference_in_changes_between_members_as_percent_of_their_mean_size": 19.8}}}]}